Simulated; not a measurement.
{"formula": "Ag4MgF6", "space_group": "P4/mnc", "property": "band gap", "method": {"name": "HSE06, without phonons or spin–orbit coupling, but for the values that name the coupling", "program": "dft", "known_error": "In our tests on 80 compounds of Cu or Ag, HSE06 missed the measured gap by 0.35 eV on average, and was usually too narrow."}, "structure": {"cell": {"a": 6.533, "c": 7.156}, "sites": [["Ag", "8g", 0.1512, 0.6512, 0.25], ["Mg", "2a", 0, 0, 0], ["F", "4e", 0, 0, 0.2719], ["F", "8h", 0.0978, 0.2887, 0]], "relaxed_in": "r²SCAN", "starting_structure": "a calculated one from the Alexandria database"}, "values": {"band_gap_eV": 2.66, "gap_type": "direct", "valence_top_at": "Γ", "conduction_bottom_at": "Γ", "least_direct_gap_eV": 2.66, "band_gap_with_spin_orbit_eV": 2.59}, "ground_state": {"method": "r²SCAN", "program": "dft", "energy_above_hull_meV_per_atom": 75, "band_gap_eV": 1.26, "magnetic_order": "none"}, "notes_on_the_results": {"notes": ["The gap with spin–orbit coupling is HSE06's, less the 0.07 eV that the coupling takes from the gap in r²SCAN on this structure."]}, "run_times": {"this_property": ["HSE06 single point with band energies (22 atoms, 54 k-points, bands at 4 k-points): 38 s on 16 vCPUs (AMD EPYC).", "r²SCAN+SOC single point with band energies (22 atoms, 36 k-points, with a search for the band edges over many further k-points): 15 s on 16 vCPUs (AMD EPYC).", "Together these used 14 vCPU-minutes.", "Of these, the runs added for a study of the band edges with spin–orbit coupling (methods run: r²SCAN+SOC) used 4.0 vCPU-minutes.", "A calculation may also rest on runs that weren't added for it."]}}